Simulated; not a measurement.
{"formula": "WCl6", "space_group": "R-3", "property": "relaxed structure and ground state", "method": {"name": "r²SCAN", "program": "ABINIT 10.8.3", "in_general": "The crystal is relaxed with density functional theory in ABINIT, a plane-wave PAW code, using r²SCAN, a meta-GGA functional, with spin. DFT starts from a learned potential's guess (PET-MAD or PET-OMat) where that lies near the starting structure, and from the starting structure too where the guess goes far. A few collinear magnetic orders are tried wherever a moment survives, and the relaxation keeps the starting symmetry unless such an order lowers it. All this is at 0 K, for perfectly ordered crystals, without zero-point energy, spin–orbit coupling, a Hubbard U or long-range dispersion forces. ABINIT's PAW files are the JTH set, which was made with PBE."}, "values": {"volume_Å3_per_atom": 27.9, "density_g_per_cm3": 3.37, "formation_energy_eV_per_atom": -1.046, "band_gap_eV": 1.94, "least_direct_gap_eV": 2.02, "magnetic_order": "none"}, "structure": {"cell": {"a": 6.273, "c": 17.192}, "sites": [["W", "3a", 0, 0, 0], ["Cl", "18f", 0.0053, 0.3014, 0.0771]], "relaxed_in": "r²SCAN", "starting_structure": "a measured one from the Crystallography Open Database", "before_relaxation": {"space_group": "R-3", "cell": {"a": 6.088, "c": 16.68}, "sites": [["W", "3a", 0, 0, 0], ["Cl", "18f", 0, 0.295, 0.08]]}}, "measured": ["Measured at an unlisted temperature: a = 6.088 Å and c = 16.680 Å (Recueil des Travaux Chimiques des Pays-Bas et de la Belgique 62, 197, 1943; COD 1537510). Cells that old were often given in kX units, and so may be 0.2% too short. The relaxed volume is 9.4% larger. In the measured cell, the relaxed fractional coordinates put every atom within 0.06 Å of its measured place."], "notes_on_the_results": {"notes": ["Relaxed WCl₆: space group R-3, 7 atoms in the primitive cell, 27.90 Å³ per atom, 3.37 g/cm³", "Neighbours: W has 6 Cl at 2.30 Å [WCl₆ octahedron]. Cl has 1 W at 2.30 Å.", "The strongest bonds, judged by their lengths, form separate WCl₆ groups, and the shortest contact between those is Cl–Cl at 3.65 Å.", "Formation energy: −1.046 eV per atom, from bcc W (space group Im-3m) and Cl₂ molecules.", "Magnetism: no moments survive from a start with parallel spins.", "Band gap (r²SCAN): 1.94 eV, indirect, from the zone-boundary point k = (0, 0.5, 1) to Γ. The least direct gap is 2.02 eV, at the zone-boundary point k = (0, 0.5, 1). Here k is in the reciprocal axes of the conventional cell."]}, "run_times": {"this_calculation": ["ABINIT, r²SCAN single point (7 atoms, 3×3×3 k-mesh, spin-polarised, light settings): 94 s on 16 vCPUs (AMD EPYC).", "The learned potential PET-OMat, finite-difference Hessian to precondition DFT's relaxation, 2 runs (7 atoms): 11 s each on 4 vCPUs (AMD EPYC).", "ABINIT, r²SCAN relaxation, 2 runs (7 atoms): 4.0 min (3×3×3 k-mesh, 4 steps) and 5.6 min (100 k-points, 3 steps) on 16 vCPUs (AMD EPYC).", "ABINIT, r²SCAN single point with band energies (7 atoms, 4×4×4 k-mesh, bands at 94 k-points): 2.9 min on 16 vCPUs (AMD EPYC).", "Together these used 3.8 vCPU-hours."]}}